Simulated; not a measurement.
{"formula": "CuMnS4", "space_group": "P2_1/c", "property": "magnetic moments under pressure", "method": {"name": "r²SCAN, from cells of slightly less and more volume with the shape and atoms relaxed, at 0 K", "program": "dft", "known_error": "In our tests of r²SCAN on three strongly magnetic metals, the net moment's fall with pressure was within 12% of the measured one in two of them, but three times too small in YFe₂, and in 29 crystals whose d ln m/d ln V was 1 or more, another meta-GGA found no magnetic order in half, and typically differed by a factor of two in the rest."}, "notes": ["The remaining notes are on the crystal's structure and ground state.", "Without a U, r²SCAN can turn an insulating sulfide or selenide with moments into a metal, as r²SCAN did GaV₄S₈ in our tests, though most such metals had no gap in HSE06 either.", "r²SCAN can give a metal moments that are too large, or that the real one lacks, and can choose the wrong order."], "structure": {"cell": {"a": 5.876, "b": 5.91, "c": 5.925, "beta": 90.3}, "sites": [["Cu", "2a", 0, 0, 0], ["Mn", "2d", 0.5, 0, 0.5], ["S", "4e", 0.0968, 0.1025, 0.3985], ["S", "4e", 0.3929, 0.5981, 0.4025]], "relaxed_in": "r²SCAN", "starting_structure": "a guess, made by putting other elements into another crystal's structure, and relaxing or resizing it with learned potentials"}, "values": {"log_moment_slope_with_log_volume": 0.47, "hydrostatic_bulk_modulus_GPa": 74.6}, "ground_state": {"method": "r²SCAN", "program": "dft", "energy_above_hull_meV_per_atom": 59, "magnetic_order": "ferromagnetic"}, "notes_on_the_results": {"notes": ["With 2% less and more volume (steps of 0.02 in ln V), and the shape and atoms relaxed, in the same magnetic order, the pressure changes by +1.56 and −1.42 GPa, which is a bulk modulus of 74.6 GPa. Each 1% of volume changes a by 0.32%, b by 0.33% and c by 0.35%, and the angles too.", "The integral of the spin density's size, which is 0.81 μB per atom, changes by −1.00% when squeezed and by +0.89% when stretched, so d ln m/d ln V is 0.47. The net moment changes by −0.011 and +0.015 μB per formula unit."]}, "run_times": {"this_property": ["r²SCAN relaxation in a fixed cell, 9 runs (12 atoms, 420 k-points, spin-polarised): from 18 s (2 steps) to 75 s (3 steps) on 16 vCPUs, summing to 8.0 min."]}}